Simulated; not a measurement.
{"formula": "C12H28Br12Cu6N4Pb", "space_group": "R-3", "property": "refractive index and optical absorption", "method": {"name": "r²SCAN+rVV10 by independent particles, moved to HSE06's gap, without excitons, local fields, phonons or spin–orbit coupling", "program": "dft", "known_error": "In our tests on 54 crystals with direct gaps over 1.2 eV, it missed the refractive index measured below the gap by 3% on average, while Abbe numbers were about a quarter too high, and absorption near the edge was often only half the measured."}, "notes": ["If p, d or f levels of Pb form a band edge, spin–orbit coupling mixes them, which can brighten a weak or forbidden transition, though not one that parity forbids.", "The onsets share the error of HSE06's gap. In our tests on ten halides of Tl or Pb, HSE06 without spin–orbit coupling missed the measured gap by 0.3 eV on average, either way.", "In our tests on five halides of Tl or Pb, HSE06's gap with the coupling was 0.4 to 1.0 eV narrower than the measured one.", "The remaining notes are on the crystal's structure and ground state.", "r²SCAN binds monovalent Cu in halides too weakly against divalent Cu and the metal, by 0.3 to 0.5 eV for each Cu atom in our tests against measurement. So it makes the real CuCl, CuBr and CuI unstable, and halides with less Cu too stable.", "r²SCAN+rVV10 puts Cu's and Ag's filled d levels too high, so such a compound's gap is typically 0.6 to 1.1 eV too narrow, and can close.", "With spin–orbit coupling a gap in r²SCAN+rVV10 is usually too narrow, so it needn't be nearer the real one than the gap without."], "caution": "Some of these results are doubtful; see the notes after them.", "structure": {"cell": {"a": 11.168, "c": 22.587}, "sites": [["N", "6c", 0, 0, 0.1974], ["N", "6c", 0, 0, 0.3073], ["H", "6c", 0, 0, 0.1517], ["H", "6c", 0, 0, 0.3529], ["H", "18f", 0.0053, 0.1903, 0.1989], ["H", "18f", -0.0195, 0.8032, 0.6977], ["H", "18f", 0.0576, 0.2106, 0.694], ["H", "18f", 0.0423, 0.2049, 0.7982], ["Pb", "3a", 0, 0, 0], ["Cu", "18f", 0.074, 0.226, 0.5311], ["C", "18f", 0.0575, 0.9118, 0.7816], ["C", "18f", 0.0517, 0.9066, 0.7139], ["Br", "18f", 0.0287, 0.8053, 0.0834], ["Br", "18f", 0.0763, 0.2353, 0.4231]], "relaxed_in": "r²SCAN+rVV10", "starting_structure": "a measured one from the Crystallography Open Database"}, "values": {"refractive_index_at_long_wavelengths": 1.89, "electronic_permittivity": 3.57, "refractive_index_at_589_nm": 1.94, "refractive_index_at_589_nm_by_polarisation": {"across c": 1.93, "along c": 1.96}, "birefringence_at_long_wavelengths": 0.03, "birefringence_at_589_nm": 0.033, "abbe_number": 24, "onset_of_direct_absorption_at_1_per_μm_eV": 3.96, "onset_above_band_gap_eV": 0.23, "onset_of_direct_absorption_at_10_per_μm_eV": 4.1, "direct_absorption_at_589_nm_per_μm": 0, "efficiency_of_an_ideal_solar_cell_0.5_μm_thick_by_direct_absorption_percent": 0.0}, "ground_state": {"method": "r²SCAN+rVV10", "program": "dft", "energy_above_hull_meV_per_atom": 115, "magnetic_order": "none"}, "notes_on_the_results": {"notes": ["Every transition is moved up by 1.37 eV, which makes the least direct gap 3.78 eV, as in HSE06. The band gap in HSE06 is 3.73 eV, and without phonons nothing is absorbed between the two.", "The transition across r²SCAN+rVV10's least direct gap, at Γ, is forbidden or nearly so: its Kane energy 2|p|²/m is under 0.01 eV. The first transition at that point whose mean Kane energy is 1 eV or more lies 0.78 eV higher.", "The polarisations' onsets lie close together: their spread, from where one reaches 1 per μm to where all do, is 0.08 eV.", "Up to 11 eV, the mean ε₂, smoothed by 0.1 eV, has peaks of 2.5 at 4.6 eV, 3.6 at 7.8 eV and 4.1 at 9.7 eV.", "Spin–orbit coupling, which is left out, narrows the least direct gap by 0.45 eV, and may move the onsets by as much.", "The remaining notes are on the crystal's structure and ground state.", "Its volume ends 5% smaller than in the measured structure from which it began.", "The ground state's band edges weren't searched for again with spin–orbit coupling, so its gap with that may be too wide."]}, "run_times": {"this_property": ["HSE06 single point with band energies (63 atoms, 16 k-points, bands at 2 k-points): 43 s on 32 vCPUs (AMD EPYC).", "r²SCAN+rVV10 single point with independent-particle optics (63 atoms, 3×3×3 k-mesh, 332 bands, k·p interpolation between the k-points): 57 s on 16 vCPUs (AMD EPYC).", "r²SCAN+rVV10 single point with independent-particle optics (63 atoms, 3×3×3 k-mesh, 1 k-point for the optics, 87 empty bands): 32 s on 16 vCPUs (AMD EPYC).", "Together these used 47 vCPU-minutes."]}}